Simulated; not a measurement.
{"formula": "Ba2Mg12In5", "space_group": "R-3m", "property": "relaxed structure and formation energy", "method": {"name": "r²SCAN", "program": "dft", "known_error": "On alloys and other crystals with few anions or none in our tests, it missed measured formation enthalpies by 0.05 eV per atom and volumes by 1.5% on average. Its competing phases and elements may have used any of our builds. Put on one zero, their energies agreed within 0.13 meV per atom in nine of ten, but about one magnetic run in fifty ended in another state."}, "notes": ["A learned potential took the relaxation's first steps, and DFT finished it. No distortion of lower symmetry was looked for, except any that an order of spins or orbitals brings, so the crystal may be unstable against one.", "The hull is built from a list of measured and predicted phases of these elements, in the same method. Most of those were relaxed by a learned potential and then loosely by DFT, which in a few left the potential's cell as it was.", "The states at the Fermi level are averaged over about 0.1 eV.", "A label such as Mg1 counts that element's sites, in the structure's order.", "The formation energy is relative to bcc Ba, hcp Mg and tetragonal In.", "Our list of phases has no other structure of this formula, so none was compared."], "structure": {"cell": {"a": 10.608, "c": 15.278}, "sites": [["Ba", "6c", 0, 0, 0.3293], ["Mg", "18f", 0.2969, 0, 0], ["Mg", "18h", 0.1656, 0.8344, 0.489], ["In", "6c", 0, 0, 0.0955], ["In", "9d", 0.5, 0, 0.5]], "relaxed_in": "r²SCAN", "before_relaxation": {"source": "a calculated one from the Alexandria database", "space_group": "R-3m", "cell": {"a": 10.669, "c": 15.334}, "sites": [["Ba", "6c", 0, 0, 0.3294], ["Mg", "18f", 0.2995, 0, 0], ["Mg", "18h", 0.1639, 0.8361, 0.4887], ["In", "6c", 0, 0, 0.0971], ["In", "9d", 0.5, 0, 0.5]]}}, "values": {"formation_energy_eV_per_atom": -0.192, "energy_above_hull_meV_per_atom": 56, "cohesive_energy_eV_per_atom": 2.12, "band_gap_eV": 0.0, "states_at_fermi_level_per_eV_per_atom": 0.31, "unenhanced_sommerfeld_coefficient_mJ_per_K2_per_mol_of_atoms": 0.72, "density_g_per_cm3": 3.82, "volume_Å3_per_atom": 26.12, "magnetic_order": "none", "dimensions_of_bonding": 3, "is_polar": false, "nearest_neighbours_Å": {"In–In": 2.92, "Mg–In": 3.01, "Mg–Mg": 3.06, "Ba–In": 3.57}, "neighbours": {"Ba": "4 In (1 at 3.57 and 3 at 3.94 Å) and 15 Mg at 3.74 to 4.12 Å", "Mg1": "4 In (2 at 3.01 and 2 at 3.47 Å), 6 Mg (2 at 3.15, 2 at 3.16 and 2 at 3.21 Å) and 2 Ba at 3.74 Å [distorted icosahedron]", "Mg2": "6 Mg (2 at 3.06, 2 at 3.16 and 2 at 3.21 Å), 3 In (2 at 3.08 and 1 at 3.33 Å) and 3 Ba (1 at 3.86, 1 at 3.90 and 1 at 4.12 Å) [distorted icosahedron]", "In1": "4 In (1 at 2.92 and 3 at 3.25 Å), 9 Mg (3 at 3.33 and 6 at 3.47 Å) and 1 Ba at 3.57 Å", "In2": "8 Mg (4 at 3.01 and 4 at 3.08 Å), 2 In at 3.25 Å and 2 Ba at 3.94 Å [icosahedron]"}, "lowest_mixture_of_other_formulas": [{"formula": "BaMg2In2", "space_group": "I4/mmm", "share_of_atoms": 0.428, "formation_energy_eV_per_atom": -0.421, "structure_is_from": "the Materials Project"}, {"formula": "Mg", "share_of_atoms": 0.329}, {"formula": "Ba3Mg20In14", "space_group": "Pm-3m", "share_of_atoms": 0.243, "formation_energy_eV_per_atom": -0.278, "structure_is_by_analogy": true}], "energy_above_that_mixture_meV_per_atom": 56}, "notes_on_the_results": {"notes": ["The relaxed crystal is itself among the listed phases, one from Alexandria.", "No moments survive from a start with parallel spins."]}, "run_times": {"relaxation_and_ground_state": ["The learned potential PET-MAD, first guess at the structure, which DFT may not use (19 atoms): 19 s on 4 vCPUs (AMD EPYC).", "r²SCAN single point, 2 runs (19 atoms): 20 s (80 k-points, light settings) and 38 s (3×3×3 k-mesh, spin-polarised) on 4 vCPUs (Intel Xeon).", "r²SCAN single point, 2 runs (19 atoms): 17 s (80 k-points, spin-polarised, light settings) and 21 s (200 k-points) on 16 vCPUs (Intel Xeon).", "r²SCAN relaxation, 2 runs (19 atoms): 13 s (108 k-points, 5 steps) and 20 s (200 k-points, 4 steps) on 16 vCPUs.", "r²SCAN single point with band energies (19 atoms, 108 k-points, bands at 69 k-points): 11 s on 16 vCPUs (AMD EPYC).", "Together these used 27 vCPU-minutes."]}}